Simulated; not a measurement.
{"formula": "FrTcO4", "space_group": "I4_1/amd", "property": "spin–orbit splittings at the band edges", "method": {"name": "r²SCAN with spin–orbit coupling", "program": "dft", "known_error": "In our tests on 11 semiconductors with no atom heavier than tellurium, r²SCAN's split-off energies were typically 5% under the measured ones (in Carrier and Wei, arXiv:cond-mat/0403409), while its gaps are usually too narrow, and its spin splittings have had only one test against measurement (Sakano et al., arXiv:1205.3005)."}, "notes": ["The bands, and so the gap, were made self-consistent with spin–orbit coupling, with no atom moved.", "The crystal has an inversion, which with time reversal keeps every level twofold, so no band's spins are split.", "The remaining notes are on the crystal's structure and ground state.", "Nearly all the compounds of Fr from which the hull is built are copies of like elements' compounds, so a missing competing phase is likelier than usual.", "The gap in r²SCAN is typically 20 to 30% too narrow, by our tests."], "values": {"r²SCAN_gap_without_the_coupling_eV": 3.99, "r²SCAN_gap_with_the_coupling_eV": 3.99, "valence_top_at": "Γ", "conduction_bottom_at": "Γ", "valence_spin_splitting_meV": 0, "valence_spin_splitting_coefficient_α_eV_Å": 0, "conduction_spin_splitting_meV": 0, "conduction_spin_splitting_coefficient_α_eV_Å": 0}, "structure": {"origin_choice": 2, "cell": {"a": 5.918, "c": 15.098}, "sites": [["Fr", "4a", 0, 0.75, 0.125], ["Tc", "4b", 0, 0.25, 0.375], ["O", "16h", 0, 0.0122, 0.3102]], "relaxed_in": "r²SCAN", "starting_structure": "a guess, made by putting other elements into another crystal's structure, with its cell estimated from like compounds, by learned potentials and a fit to DFT's volumes"}, "ground_state": {"method": "r²SCAN", "program": "dft", "energy_above_hull_meV_per_atom": 0, "magnetic_order": "none"}, "notes_on_the_results": {"notes": ["Without the coupling, the conduction edge at Γ has three levels within 150 meV. With it, the second pair of levels there lies 100 meV higher than the first, and the third 149 meV higher. The closest fit to one threefold level has a split-off energy of under 1 meV. That doesn't count as a value, since unrelated levels can fit so small an energy by chance.", "Without the coupling, the valence edge isn't a threefold level that lies clear of the other bands, so it gets no split-off energy.", "The remaining notes are on the crystal's structure and ground state.", "The crystal's relaxation began in space group I4_1/a with 12 atoms in the primitive cell, and ended within 0.03 Å of the higher symmetry of space group I4_1/amd."]}, "run_times": {"this_property": ["r²SCAN+SOC single point with band energies (12 atoms, 32 k-points, with a search for the band edges over many further k-points): 2.0 min on 16 vCPUs (Intel Xeon)."]}}